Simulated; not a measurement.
{"formula": "SrLa2BeO5", "space_group": "Pna2_1", "property": "Bader charges", "method": {"name": "r²SCAN, with Bader's analysis of the density", "program": "our DFT code", "known_error": "In our tests on over 100 crystals, our DFT code's and VASP's mean charges of an element differed by 0.01 e in the median, and by about 0.3 e at most, in perchlorates, where our DFT code's match a calculation with all the electrons."}, "notes": ["Sites are numbered by element in the order of the structure's list, and are given only where an element's atoms differ by 0.05 e or more.", "A Bader charge is not an oxidation state: in a salt it's usually smaller, and in an alloy it also counts how the atoms share the space.", "Our own script averages the atoms' charges, and gives any maximum of the density on a bond between two like atoms of a non-metal or metalloid to those atoms.", "The remaining notes are on the crystal's structure and ground state.", "The gap in r²SCAN is typically 20 to 30% too narrow, by our tests."], "structure": {"cell": {"a": 9.71, "b": 6.675, "c": 7.379}, "sites": [["Sr", "4a", 0.1747, 0.082, 0], ["La", "4a", 0.0241, 0.5958, 0.2343], ["La", "4a", 0.1711, 0.0736, 0.4513], ["Be", "4a", 0.1016, 0.8082, 0.7315], ["O", "4a", 0.0123, 0.0177, 0.7303], ["O", "4a", 0.0684, 0.6963, 0.5417], ["O", "4a", 0.0683, 0.6898, 0.9195], ["O", "4a", 0.2247, 0.3381, 0.7381], ["O", "4a", 0.2285, 0.3628, 0.2318]], "relaxed_in": "r²SCAN", "starting_structure": "a calculated one from the Materials Project"}, "values": {"mean_charges_e": {"Sr": 1.56, "La": 2.1, "Be": 1.74, "O": -1.5}, "charges_of_unlike_sites_e": {"O1": -1.52, "O2": -1.53, "O3": -1.52, "O4": -1.42, "O5": -1.52}, "mean_basin_volumes_Å3": {"Sr": 15.1, "La": 17.6, "Be": 1.3, "O": 13.6}}, "ground_state": {"method": "r²SCAN", "program": "our DFT code", "energy_above_hull_meV_per_atom": 0, "magnetic_order": "none"}, "run_times": {"this_property": ["Our DFT code, r²SCAN single point with Bader charges (36 atoms, 90 k-points): 45 s on 16 vCPUs (Intel Xeon)."]}}